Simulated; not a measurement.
{"formula": "FeP2TeO8", "space_group": "P-1", "property": "Bader charges", "method": {"name": "r²SCAN+U (U = 2.5 eV on Fe), with Bader's analysis of the density", "program": "our DFT code", "known_error": "In our tests on over 100 crystals, our DFT code's and VASP's mean charges of an element differed by 0.01 e in the median, and by about 0.3 e at most, in perchlorates, where our DFT code's match a calculation with all the electrons."}, "notes": ["Sites are numbered by element in the order of the structure's list, and are given only where an element's atoms differ by 0.05 e or more.", "A Bader charge is not an oxidation state: in a salt it's usually smaller, and in an alloy it also counts how the atoms share the space.", "Our own script averages the atoms' charges, and gives any maximum of the density on a bond between two like atoms of a non-metal or metalloid to those atoms.", "The values leave out spin–orbit coupling.", "The remaining notes are on the crystal's structure and ground state.", "In our tests on oxides, the gap in r²SCAN with a U missed measured ones by 0.5 eV on average, and was about as often too wide as too narrow.", "r²SCAN+U can choose the wrong magnetic order, or give one to a crystal that really has none."], "caution": "The crystal's structure or ground state is in some doubt; see the notes after the results.", "structure": {"cell": {"a": 4.919, "b": 7.071, "c": 9.824, "alpha": 88.55, "beta": 82.3, "gamma": 88.82}, "sites": [["Fe", "2i", 0.0709, 0.1864, 0.2717], ["P", "2i", 0.1077, 0.7498, 0.3957], ["P", "2i", 0.3628, 0.7204, 0.9121], ["Te", "2i", 0.4121, 0.2822, 0.8037], ["O", "2i", 0.1101, 0.7498, 0.5479], ["O", "2i", 0.1812, 0.2902, 0.6373], ["O", "2i", 0.2153, 0.8826, 0.8491], ["O", "2i", 0.262, 0.5364, 0.8451], ["O", "2i", 0.2767, 0.6975, 0.0699], ["O", "2i", 0.2417, 0.9245, 0.3178], ["O", "2i", 0.3175, 0.5904, 0.3292], ["O", "2i", 0.3275, 0.2671, 0.1104]], "relaxed_in": "r²SCAN+U (U = 2.5 eV on Fe)", "starting_structure": "a calculated one from the Materials Project"}, "values": {"mean_charges_e": {"Fe": 1.54, "P": 3.87, "Te": 2.57, "O": -1.48}, "charges_of_unlike_sites_e": {"O1": -1.53, "O2": -1.48, "O3": -1.53, "O4": -1.43, "O5": -1.46, "O6": -1.5, "O7": -1.39, "O8": -1.54}, "mean_basin_volumes_Å3": {"Fe": 12.2, "P": 2.9, "Te": 16.1, "O": 16.3}}, "ground_state": {"method": "r²SCAN+U", "program": "our DFT code", "energy_above_hull_meV_per_atom": 46, "magnetic_order": "antiferromagnetic"}, "notes_on_the_results": {"notes": ["The basins leave out 3% of the cell, where the density is under 0.001 electrons per bohr³.", "The remaining notes are on the crystal's structure and ground state.", "The crystal's relaxation moved far from the starting structure."]}, "run_times": {"this_property": ["Our DFT code, r²SCAN+U single point with Bader charges (48 atoms, 60 k-points, spin-polarised): 2.8 min on 16 vCPUs (AMD EPYC)."]}}